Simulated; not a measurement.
{"material": "Pbcn FeAl₃Si₂(100) on Fd-3m Pd₁₃Te₃(100)", "family": "joints between two conductors", "design": {"substrate": "Pd13Te3", "film": "FeAl3Si2", "fit": 1}, "method": "One abrupt interface between two stoichiometric slabs in vacuum, at 0 K, with the film strained to the substrate. Indices are on the axes of each space group's standard setting. Each crystal was relaxed beforehand in r²SCAN+rVV10 in VASP. The learned potential PET-MAD ranked its faces and endings, and with D3 chose the arrangement, and but for magnetic metals and some other magnets set the film's thinning and inner displacements and each slab's far face, which DFT holds as they are. r²SCAN+rVV10 in our DFT code (PAW, 480 eV, dipole correction) relaxed up to 6 Å on each side of the interface, and the same atoms of each slab alone, for up to three pairs of endings. The values are those of the pair with the highest work of separation less the cost of its two cuts, which is the potential's less what the bare slabs gain in DFT.", "check_against_measurements": {"summary": "The works were compared with published values for 30 pairs. The 6 pairs of solid elements, whose values rest on estimated surface energies, were 0.27 J/m² off (root mean square), but the 24 of a metal on a carbide, nitride or boride, mostly measured as liquid drops and then raised by 28% (the median by which the solid metals' calculated surface energies exceed their liquids' measured surface tensions), were 1.3 J/m² too high on average, and their differences hardly beat predicting none (1.15 against 1.26 J/m²). The work functions of 41 faces, nearly all of elements, were 0.31 eV off, and 0.11 eV too low on average. Works between other compounds, and the distance, are unchecked. About a fifth of the library was added after this comparison: most of its magnets, ordered alloys and semimetals, every crystal of over 24 atoms, and those with Pr, Nd or a noble gas.", "properties": {"work of separation": {"bar": "missed, with an error in a change of 1.18 J/m², against a bar of 0.45 and 1.44 for predicting no change", "least_change_taken_as_resolved": "1.45 J/m²"}, "contact potential": {"bar": "missed, with an error in a change of 0.41 eV, against a bar of 0.30 and 0.82 for predicting no change", "least_change_taken_as_resolved": "0.45 eV"}}}, "warnings": ["Only those faces of Pd₁₃Te₃ that have small cells were tried, so it may have one of lower energy.", "Nothing tests how far the two crystals would react in time, or whether this interface could be grown. Other faces, endings or oxygen contents can give very different values."], "caution": "Some of these results are doubtful; see the notes after them.", "substrate": {"formula": "Pd13Te3", "space_group": "Fd-3m", "lattice_lengths_A": [12.745, 12.745, 12.745], "face": "(100)", "cells_in_the_ending": 1, "outer_planes_before_relaxing": "Pd₆Te, Pd at 0.3 Å, Pd₆Te₂ at 1.8 Å", "on_the_relaxed_bare_face": "each element's outermost atom lies at a depth of 0.0 Å for Pd and 0.1 Å for Te", "bare_work_function_eV": 4.83}, "film": {"formula": "FeAl3Si2", "space_group": "Pbcn", "lattice_lengths_A": [6.012, 6.014, 9.382], "face": "(100)", "cells_in_the_ending": 1, "outer_planes_before_relaxing": "Al₂Si₂, Fe₂Al₂ at 1.0 Å, Al₂Si₂ at 1.9 Å", "on_the_relaxed_bare_face": "each element's outermost atom lies at a depth of 0.0 Å for Si, 0.2 Å for Al and 1.2 Å for Fe", "note": "The lattice lengths are the unstrained crystal's, and the bare levels the strained film's.", "bare_work_function_eV": 4.65}, "fit": "3 cells of FeAl₃Si₂(100) on 2 of Pd₁₃Te₃(100), with [001] along [011], in 162.4 Å² and 272 atoms; the film is strained by −0.1% and −4.0% in the plane and +1.1% along its normal", "values": {"work_of_separation_J_per_m2": 3.61, "shortest_distance_across_A": 2.3, "contact_potential_eV": -0.18}, "standard_errors": {}, "definitions": {"work_of_separation_J_per_m2": "The energy to part the interface into two relaxed slabs, with the film still strained.", "shortest_distance_across_A": "The shortest distance between an atom of the substrate and one of the film.", "contact_potential_eV": "The film's work function less the substrate's, on the bare faces that join."}, "search": ["the learned potential PET-MAD, with D3's dispersion, relaxed 40 placings of 3 pairs of endings, and has a work of separation of 3.86 J/m² for this one", "Pd₁₃Te₃ ends, before relaxing and in one cell of its face, in Pd₆Te, Pd at 0.3 Å, Pd₆Te₂ at 1.8 Å", "FeAl₃Si₂ ends, before relaxing and in one cell of its face, in Al₂Si₂, Fe₂Al₂ at 1.0 Å, Al₂Si₂ at 1.9 Å"], "other_endings": ["in the same DFT with Pd₁₃Te₃ ending in Pd₃Te, Pd₆Te at 1.7 Å, Pd at 1.9 Å (the cut goes through a plane of Pd₆Te₂, and leaves it partly filled, with Pd₃Te), which ranks 0.31 J/m² behind: contact potential −0.08 eV and work of separation 3.28 J/m², with a bare work function of 4.74 eV for Pd₁₃Te₃ and Si–Pd nearest across (its joined cell's furthest atom, of Pd, moved 2.17 Å; less sure, for a rearranged joined cell, a rearranged bare slab, the start of a reaction or of mixing and a slab that may have changed form)"], "bonding": "shortest distance across 2.30 Å (Si–Pd, the film's atom first); contacts within 1.17 times their covalent radii and 0.7 Å of both atoms' shortest: Si–Pd 11.1 per nm² at 2.30–2.63 Å, Al–Pd 28.3 per nm² at 2.39–2.93 Å, Fe–Pd 4.3 per nm² at 2.75–2.93 Å", "structure": {"cell_A": [[9.012, 0.0, 0.0], [0.0, 18.024, 0.0], [0.0, 0.0, 38.4]], "symbols": "Pd Pd Pd Pd Te Te Pd Pd Pd Pd Pd Pd Pd Pd Te Pd Pd Pd Pd Pd Te Te Pd Pd Pd Pd Pd Pd Pd Pd Te Pd Pd Pd Pd Pd Te Te Pd Pd Pd Pd Pd Pd Pd Pd Te Pd Pd Pd Pd Pd Te Te Pd Pd Pd Pd Pd Pd Pd Pd Te Pd Pd Pd Pd Pd Te Te Pd Pd Pd Pd Pd Pd Pd Pd Te Pd Pd Pd Pd Pd Te Te Pd Pd Pd Pd Pd Pd Pd Pd Te Pd Pd Pd Pd Pd Te Te Pd Pd Pd Pd Pd Pd Pd Pd Te Pd Pd Pd Pd Pd Te Te Pd Pd Pd Pd Pd Pd Pd Pd Te Pd Si Si Al Al Fe Fe Al Al Al Al Si Si Si Si Al Al Fe Fe Al Al Al Al Si Si Si Si Al Al Fe Fe Al Al Al Al Si Si Si Si Al Al Fe Fe Al Al Al Al Si Si Si Si Al Al Fe Fe Al Al Al Al Si Si Si Si Al Al Fe Fe Al Al Al Al Si Si Si Si Al Al Fe Fe Al Al Al Al Si Si Si Si Al Al Fe Fe Al Al Al Al Si Si Si Si Al Al Fe Fe Al Al Al Al Si Si Si Si Al Al Fe Fe Al Al Al Al Si Si Si Si Al Al Fe Fe Al Al Al Al Si Si Si Si Al Al Fe Fe Al Al Al Al Si Si", "substrate_atoms": 128, "positions_from_the_learned_potential_A": [[4.51, 6.36, 7.26], [4.5, 2.65, 7.26], [2.36, 4.51, 7.46], [6.65, 4.51, 7.46], [6.86, 0.02, 7.29], [2.15, 0.0, 7.29], [9.0, 2.27, 7.43], [0.02, 6.71, 7.43], [9.01, 18.01, 8.83], [4.51, 0.01, 8.75], [6.66, 6.91, 8.86], [2.36, 2.11, 8.88], [6.64, 2.11, 8.89], [2.37, 6.9, 8.88], [9.01, 4.49, 8.61], [4.5, 4.51, 9.18], [7.05, 4.51, 10.3], [1.96, 4.51, 10.3], [0.0, 6.73, 10.47], [9.01, 2.27, 10.46], [4.5, 2.21, 10.46], [4.51, 6.8, 10.45], [2.09, 18.02, 10.61], [6.92, 18.02, 10.61], [4.5, 0.0, 11.91], [4.51, 4.51, 12.04], [2.37, 6.64, 12.04], [6.64, 2.37, 12.04], [2.37, 2.37, 12.04], [6.64, 6.64, 12.04], [0.0, 0.0, 12.04], [-0.0, 4.51, 12.2], [9.01, 2.06, 13.5], [9.01, 6.95, 13.5], [6.72, 0.03, 13.63], [2.24, 0.01, 13.75], [2.22, 4.49, 13.56], [6.77, 4.44, 13.56], [4.5, 7.23, 13.85], [4.51, 2.11, 13.8], [4.51, 4.67, 14.87], [8.97, 4.36, 15.06], [2.22, 2.48, 15.35], [6.79, 6.6, 15.06], [2.17, 6.59, 15.24], [6.86, 2.41, 15.35], [4.52, 17.95, 15.09], [8.86, 0.1, 15.34], [2.19, 0.02, 16.83], [7.18, 0.28, 17.65], [4.65, 1.8, 16.86], [4.54, 6.92, 16.74], [8.9, 6.62, 16.61], [0.02, 2.27, 16.88], [6.64, 5.45, 17.63], [1.54, 4.61, 17.34], [8.6, 5.6, 19.45], [0.3, 17.26, 19.35], [7.02, 2.86, 18.59], [2.25, 7.16, 18.28], [4.53, 6.31, 19.48], [2.48, 2.29, 18.68], [4.16, 4.27, 17.38], [4.62, 9.27, 18.57], [4.51, 15.37, 7.26], [4.5, 11.66, 7.26], [2.36, 13.52, 7.46], [6.65, 13.52, 7.46], [6.86, 9.03, 7.29], [2.15, 9.01, 7.29], [9.0, 11.29, 7.43], [0.02, 15.72, 7.43], [9.01, 9.0, 8.83], [4.51, 9.02, 8.75], [6.66, 15.92, 8.86], [2.36, 11.12, 8.88], [6.64, 11.12, 8.89], [2.37, 15.92, 8.88], [9.01, 13.5, 8.61], [4.5, 13.52, 9.18], [7.05, 13.52, 10.3], [1.96, 13.52, 10.3], [0.0, 15.75, 10.47], [9.01, 11.29, 10.46], [4.5, 11.22, 10.46], [4.51, 15.82, 10.45], [2.09, 9.01, 10.61], [6.92, 9.01, 10.61], [4.5, 9.01, 11.91], [4.51, 13.52, 12.04], [2.37, 15.66, 12.04], [6.64, 11.38, 12.04], [2.37, 11.38, 12.04], [6.64, 15.66, 12.04], [-0.0, 9.01, 12.04], [-0.0, 13.52, 12.2], [9.01, 11.08, 13.5], [9.01, 15.96, 13.5], [6.83, 9.02, 13.59], [2.2, 9.02, 13.59], [2.17, 13.55, 13.55], [6.8, 13.57, 13.6], [4.5, 15.86, 13.7], [4.56, 10.85, 13.81], [4.47, 13.36, 14.83], [8.97, 13.64, 15.25], [2.22, 11.53, 15.21], [6.76, 15.8, 15.39], [2.26, 15.56, 15.35], [6.87, 11.36, 15.16], [3.85, 9.14, 15.63], [0.07, 8.97, 15.42], [2.15, 9.84, 17.51], [6.48, 8.94, 16.46], [4.58, 11.37, 16.81], [4.67, 16.96, 17.63], [0.0, 15.96, 16.77], [0.02, 11.27, 16.64], [6.43, 13.46, 16.88], [2.49, 12.57, 18.05], [8.8, 13.57, 18.17], [8.83, 8.59, 18.39], [6.9, 11.04, 18.3], [2.19, 15.38, 18.64], [7.01, 15.64, 18.54], [0.41, 11.16, 19.42], [4.08, 14.44, 17.11], [4.99, 1.02, 19.43], [5.52, 13.86, 31.13], [1.03, 10.23, 31.14], [2.61, 14.26, 30.93], [7.12, 9.82, 30.93], [1.53, 12.2, 29.98], [6.04, 11.88, 29.99], [3.78, 11.94, 30.49], [8.29, 12.14, 30.5], [4.92, 9.74, 29.42], [0.41, 14.34, 29.42], [2.31, 10.17, 29.05], [6.81, 13.91, 29.05], [6.76, 10.94, 28.07], [2.25, 13.14, 28.06], [0.32, 11.34, 27.98], [4.83, 12.73, 27.98], [5.96, 14.91, 27.06], [1.46, 9.17, 27.06], [8.22, 9.04, 27.15], [3.72, 9.03, 27.15], [7.0, 12.8, 26.29], [2.5, 11.28, 26.28], [0.63, 13.1, 26.09], [5.13, 10.97, 26.09], [5.13, 13.96, 25.05], [0.61, 10.12, 25.07], [2.51, 14.29, 24.88], [6.98, 9.79, 24.85], [1.43, 12.19, 24.07], [5.94, 11.9, 24.07], [3.7, 12.01, 24.0], [8.19, 12.09, 24.04], [4.66, 9.64, 23.1], [0.29, 14.36, 23.18], [2.19, 10.15, 23.11], [6.73, 13.95, 23.03], [6.72, 10.82, 22.21], [2.35, 13.22, 22.16], [0.38, 11.37, 21.84], [4.9, 12.81, 21.68], [5.95, 14.94, 21.12], [1.4, 9.25, 21.2], [8.08, 9.26, 20.65], [3.51, 8.43, 20.5], [6.44, 13.28, 19.4], [2.83, 11.0, 20.02], [1.31, 13.36, 19.95], [5.41, 10.88, 20.12], [5.52, 1.84, 31.13], [1.03, 16.24, 31.14], [2.61, 2.25, 30.93], [7.12, 15.82, 30.93], [1.53, 0.19, 29.98], [6.04, 17.88, 29.99], [3.78, 17.95, 30.49], [8.29, 0.13, 30.5], [4.92, 15.75, 29.42], [0.41, 2.32, 29.42], [2.31, 16.18, 29.05], [6.81, 1.89, 29.05], [6.76, 16.95, 28.07], [2.25, 1.13, 28.06], [0.32, 17.35, 27.98], [4.83, 0.72, 27.98], [5.96, 2.89, 27.06], [1.46, 15.18, 27.06], [8.22, 15.05, 27.15], [3.72, 15.03, 27.15], [7.0, 0.79, 26.29], [2.5, 17.29, 26.28], [0.63, 1.09, 26.09], [5.13, 16.98, 26.09], [5.14, 1.96, 25.06], [0.65, 16.1, 25.07], [2.51, 2.26, 24.9], [7.02, 15.78, 24.86], [1.48, 0.15, 24.1], [5.98, 17.91, 24.09], [3.74, 18.0, 24.06], [8.25, 0.02, 24.05], [4.86, 15.77, 23.16], [0.35, 2.31, 23.15], [2.29, 16.12, 23.11], [6.82, 1.92, 23.16], [6.88, 16.94, 22.11], [2.43, 1.17, 22.2], [0.49, 17.29, 21.84], [4.99, 0.79, 21.88], [6.16, 2.83, 21.22], [1.46, 15.16, 21.25], [8.26, 15.03, 20.62], [3.69, 15.11, 20.67], [7.38, 0.81, 20.19], [2.86, 17.73, 19.25], [1.04, 1.29, 20.23], [5.55, 16.81, 19.93], [5.52, 7.85, 31.13], [1.03, 4.22, 31.14], [2.61, 8.25, 30.93], [7.12, 3.81, 30.93], [1.53, 6.2, 29.98], [6.04, 5.87, 29.99], [3.78, 5.93, 30.49], [8.29, 6.14, 30.5], [4.92, 3.74, 29.42], [0.41, 8.33, 29.42], [2.31, 4.16, 29.05], [6.81, 7.9, 29.05], [6.76, 4.93, 28.07], [2.25, 7.13, 28.06], [0.32, 5.34, 27.98], [4.83, 6.73, 27.98], [5.96, 8.9, 27.06], [1.46, 3.16, 27.06], [8.22, 3.04, 27.15], [3.72, 3.02, 27.15], [7.0, 6.79, 26.29], [2.5, 5.27, 26.28], [0.63, 7.1, 26.09], [5.13, 4.97, 26.09], [5.14, 7.97, 25.05], [0.63, 4.09, 25.07], [2.49, 8.3, 24.88], [7.02, 3.79, 24.9], [1.46, 6.17, 24.12], [5.97, 5.88, 24.05], [3.73, 6.0, 24.06], [8.23, 6.09, 24.04], [4.85, 3.7, 23.16], [0.21, 8.42, 23.16], [2.29, 4.1, 23.17], [6.73, 7.97, 23.02], [6.99, 4.75, 22.27], [2.27, 7.25, 22.28], [0.53, 5.31, 21.87], [5.03, 6.63, 21.82], [5.84, 8.87, 21.13], [1.64, 3.21, 21.22], [8.43, 3.29, 20.56], [3.94, 3.07, 20.61], [6.54, 7.74, 18.81], [2.21, 4.99, 19.72], [0.96, 7.35, 20.2], [6.19, 4.72, 19.94]], "relaxed_positions_A": [[4.51, 6.36, 7.26], [4.5, 2.65, 7.26], [2.36, 4.51, 7.46], [6.65, 4.51, 7.46], [6.86, 0.02, 7.29], [2.15, 0.0, 7.29], [9.0, 2.27, 7.43], [0.02, 6.71, 7.43], [9.01, 18.01, 8.83], [4.51, 0.01, 8.75], [6.66, 6.91, 8.86], [2.36, 2.11, 8.88], [6.64, 2.11, 8.89], [2.37, 6.9, 8.88], [9.01, 4.49, 8.61], [4.5, 4.51, 9.18], [7.05, 4.51, 10.3], [1.96, 4.51, 10.3], [0.0, 6.73, 10.47], [9.01, 2.27, 10.46], [4.5, 2.21, 10.46], [4.51, 6.8, 10.45], [2.09, 18.02, 10.61], [6.92, 18.02, 10.61], [4.5, 0.0, 11.91], [4.51, 4.51, 12.04], [2.37, 6.64, 12.04], [6.64, 2.37, 12.04], [2.37, 2.37, 12.04], [6.64, 6.64, 12.04], [0.0, 0.0, 12.04], [0.0, 4.51, 12.2], [9.01, 2.06, 13.5], [9.01, 6.95, 13.5], [6.71, 0.01, 13.63], [2.22, 0.04, 13.79], [2.2, 4.49, 13.55], [6.77, 4.44, 13.56], [4.47, 7.19, 13.82], [4.51, 2.07, 13.79], [4.5, 4.62, 14.86], [8.95, 4.38, 15.06], [2.26, 2.56, 15.39], [6.75, 6.57, 15.07], [2.16, 6.56, 15.25], [6.86, 2.39, 15.31], [4.51, 17.93, 15.13], [8.84, 0.09, 15.33], [2.2, 0.08, 16.82], [7.16, 0.27, 17.66], [4.67, 1.82, 16.86], [4.53, 6.92, 16.75], [8.86, 6.62, 16.59], [0.0, 2.24, 16.85], [6.6, 5.48, 17.71], [1.5, 4.62, 17.36], [8.58, 5.67, 19.53], [0.28, 17.31, 19.38], [7.0, 2.87, 18.6], [2.21, 7.17, 18.19], [4.42, 6.33, 19.52], [2.5, 2.34, 18.69], [4.14, 4.28, 17.35], [4.61, 9.24, 18.59], [4.51, 15.37, 7.26], [4.5, 11.66, 7.26], [2.36, 13.52, 7.46], [6.65, 13.52, 7.46], [6.86, 9.03, 7.29], [2.15, 9.01, 7.29], [9.0, 11.29, 7.43], [0.02, 15.72, 7.43], [9.01, 9.0, 8.83], [4.51, 9.02, 8.75], [6.66, 15.92, 8.86], [2.36, 11.12, 8.88], [6.64, 11.12, 8.89], [2.37, 15.92, 8.88], [9.01, 13.5, 8.61], [4.5, 13.52, 9.18], [7.05, 13.52, 10.3], [1.96, 13.52, 10.3], [0.0, 15.75, 10.47], [9.01, 11.29, 10.46], [4.5, 11.22, 10.46], [4.51, 15.82, 10.45], [2.09, 9.01, 10.61], [6.92, 9.01, 10.61], [4.5, 9.01, 11.91], [4.51, 13.52, 12.04], [2.37, 15.66, 12.04], [6.64, 11.38, 12.04], [2.37, 11.38, 12.04], [6.64, 15.66, 12.04], [0.0, 9.01, 12.04], [0.0, 13.52, 12.2], [9.01, 11.08, 13.5], [9.01, 15.96, 13.5], [6.82, 9.0, 13.61], [2.2, 9.0, 13.58], [2.15, 13.58, 13.6], [6.8, 13.56, 13.62], [4.5, 15.88, 13.69], [4.55, 10.89, 13.78], [4.46, 13.39, 14.83], [8.91, 13.67, 15.29], [2.2, 11.5, 15.19], [6.73, 15.79, 15.4], [2.28, 15.59, 15.4], [6.85, 11.34, 15.16], [3.9, 9.14, 15.6], [0.12, 8.98, 15.43], [2.16, 9.83, 17.49], [6.53, 8.89, 16.52], [4.58, 11.35, 16.8], [4.67, 16.95, 17.65], [-0.02, 15.99, 16.77], [0.01, 11.27, 16.63], [6.41, 13.46, 16.88], [2.46, 12.55, 18.03], [8.78, 13.53, 18.2], [8.77, 8.62, 18.38], [6.89, 11.05, 18.32], [2.17, 15.41, 18.64], [7.05, 15.63, 18.56], [0.42, 11.13, 19.45], [4.07, 14.43, 17.12], [4.95, 1.03, 19.46], [5.6, 13.86, 31.2], [1.1, 10.23, 31.2], [2.69, 14.26, 30.99], [7.2, 9.82, 30.99], [1.6, 12.2, 30.05], [6.11, 11.88, 30.06], [3.86, 11.94, 30.56], [8.37, 12.14, 30.56], [4.99, 9.74, 29.49], [0.49, 14.34, 29.49], [2.38, 10.17, 29.12], [6.89, 13.91, 29.12], [6.83, 10.94, 28.13], [2.33, 13.14, 28.13], [0.4, 11.34, 28.05], [4.91, 12.73, 28.05], [6.04, 14.91, 27.13], [1.54, 9.17, 27.13], [8.3, 9.04, 27.22], [3.8, 9.03, 27.22], [7.08, 12.8, 26.35], [2.58, 11.28, 26.35], [0.71, 13.1, 26.16], [5.21, 10.97, 26.15], [5.2, 13.95, 25.1], [0.68, 10.13, 25.12], [2.59, 14.31, 24.93], [7.07, 9.77, 24.92], [1.49, 12.2, 24.11], [6.0, 11.89, 24.12], [3.76, 12.05, 24.03], [8.24, 12.08, 24.09], [4.77, 9.68, 23.2], [0.32, 14.36, 23.22], [2.26, 10.16, 23.14], [6.76, 13.94, 23.04], [6.77, 10.86, 22.21], [2.39, 13.24, 22.18], [0.44, 11.35, 21.88], [4.9, 12.84, 21.68], [5.95, 14.96, 21.14], [1.46, 9.23, 21.26], [8.16, 9.24, 20.72], [3.63, 8.58, 20.67], [6.44, 13.28, 19.42], [2.82, 11.04, 20.04], [1.34, 13.39, 19.95], [5.42, 10.88, 20.14], [5.6, 1.84, 31.2], [1.1, 16.23, 31.2], [2.69, 2.25, 30.99], [7.2, 15.82, 30.99], [1.6, 0.19, 30.05], [6.11, 17.88, 30.06], [3.86, 17.94, 30.56], [8.37, 0.13, 30.56], [4.99, 15.75, 29.49], [0.49, 2.32, 29.49], [2.38, 16.18, 29.12], [6.89, 1.89, 29.12], [6.83, 16.95, 28.13], [2.33, 1.13, 28.13], [0.4, 17.35, 28.05], [4.91, 0.72, 28.05], [6.04, 2.89, 27.13], [1.54, 15.18, 27.13], [8.3, 15.05, 27.22], [3.8, 15.03, 27.22], [7.08, 0.79, 26.35], [2.58, 17.29, 26.35], [0.71, 1.09, 26.16], [5.21, 16.98, 26.15], [5.21, 1.94, 25.1], [0.71, 16.12, 25.11], [2.59, 2.28, 24.95], [7.09, 15.76, 24.91], [1.52, 0.17, 24.14], [6.03, 17.89, 24.13], [3.78, 18.03, 24.11], [8.29, 0.02, 24.08], [4.88, 15.77, 23.2], [0.38, 2.34, 23.2], [2.33, 16.14, 23.1], [6.87, 1.9, 23.14], [6.91, 16.91, 22.13], [2.46, 1.2, 22.22], [0.51, 17.26, 21.85], [5.0, 0.8, 21.91], [6.15, 2.85, 21.23], [1.46, 15.13, 21.28], [8.26, 15.02, 20.66], [3.69, 15.17, 20.66], [7.35, 0.83, 20.2], [2.85, 17.74, 19.22], [1.08, 1.3, 20.24], [5.61, 16.83, 19.92], [5.6, 7.85, 31.2], [1.1, 4.22, 31.2], [2.69, 8.25, 30.99], [7.2, 3.81, 30.99], [1.6, 6.19, 30.05], [6.11, 5.87, 30.06], [3.86, 5.93, 30.56], [8.37, 6.13, 30.56], [4.99, 3.74, 29.49], [0.49, 8.33, 29.49], [2.38, 4.16, 29.12], [6.89, 7.9, 29.12], [6.83, 4.93, 28.13], [2.33, 7.13, 28.13], [0.4, 5.33, 28.05], [4.91, 6.73, 28.05], [6.04, 8.9, 27.13], [1.54, 3.16, 27.13], [8.3, 3.04, 27.22], [3.8, 3.02, 27.22], [7.08, 6.79, 26.35], [2.58, 5.27, 26.35], [0.71, 7.1, 26.16], [5.21, 4.96, 26.15], [5.2, 7.95, 25.1], [0.7, 4.11, 25.11], [2.59, 8.31, 24.94], [7.11, 3.76, 24.95], [1.52, 6.19, 24.14], [6.03, 5.87, 24.09], [3.79, 6.02, 24.08], [8.29, 6.07, 24.09], [4.9, 3.7, 23.21], [0.3, 8.4, 23.23], [2.35, 4.11, 23.16], [6.8, 7.96, 23.06], [7.02, 4.77, 22.27], [2.33, 7.22, 22.27], [0.54, 5.31, 21.88], [5.1, 6.67, 21.82], [5.92, 8.92, 21.19], [1.61, 3.19, 21.24], [8.41, 3.3, 20.57], [3.91, 3.1, 20.69], [6.54, 7.71, 19.01], [2.17, 4.99, 19.73], [1.04, 7.4, 20.16], [6.15, 4.76, 19.99]], "largest_force_eV_per_A": 0.042}, "notes_on_the_results": {"warnings": ["The joined cell has rearranged, moving an atom of Pd in Pd₁₃Te₃ by 2.7 Å and an atom of Al in FeAl₃Si₂ by 1.6 Å, and another search could end elsewhere.", "The crystals have begun to react or mix, and the values include that. These atoms have lost at least half of their shortest bonds to their own crystal, and are bonded to the other: 2 Al of FeAl₃Si₂ (from Si to Pd).", "Alone, the slab of Pd₁₃Te₃ has rearranged, moving an atom of Pd by 2.7 Å. Its bare levels are that slab's, and the work is measured against it."]}, "run_times": ["structure search with the learned potential PET-MAD and D3 (272 atoms): 1,196 s on 16 vCPUs (AMD EPYC).", "r²SCAN+rVV10 relaxation of a slab in our DFT code, 5 runs (128 to 272 atoms): 226 to 2,445 s each on 16 vCPUs (AMD EPYC, Intel Xeon).", "r²SCAN+rVV10 single point of a slab in our DFT code, 2 runs (272 atoms): 344 to 376 s each on 60 vCPUs (AMD EPYC, Intel Xeon).", "r²SCAN+rVV10 single point of a slab in our DFT code, 3 runs (128 to 144 atoms): 218 to 471 s each on 16 vCPUs (Intel Xeon)."]}